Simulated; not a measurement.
{"material": "amorphous SiO₂/largely crystalline HfO₂ with an oxide layer of 75% Ta and 25% Sc", "family": "dipole layers between amorphous silica and largely crystalline hafnia", "design": {"dopant": "Sc", "codopant": "Ta", "share": 75}, "added_cations_1e14_per_cm2": {"Sc": 1.81, "Ta": 5.44}, "method": "Learned potentials made this structure. NEP89 quenched the two films, and PET-MAD relaxed them, and then, with every mass set to 25 u, melted the middle of the stack at 5000 K, held it at 3200 K for 4.5 ps, cooled it to 1400 K in 9 ps and then to 100 K, and relaxed it. r²SCAN at 500 eV (PAW, Γ point, dipole correction) then relaxed it for up to 12 steps, towards 0.12 eV/Å. Atoms tagged 0 stayed where the potentials put them, and those tagged 2 moved as one body. The undoped stacks' and crystalline oxides' values were calculated beforehand in the DFT code, with the same PAW files. A threshold shift is the vacuum step of a blank, which is the same stack with a layer of HfO₂, less this stack's.", "check_against_measurements": "This method missed its check: for six elements, differences between mean shifts were 0.32 V off, where 0.25 was allowed and predicting no change gives 0.44. That supports a large change's direction, and not its size. The other quantities are unchecked. Measured with Sc alone, in other stacks: −0.05 V for a whole film of its oxide, with fixed charge taken out (Adachi et al., ECS Transactions 11(4), 157, 2007).", "limits": "There is no silicon channel, gate metal or fixed charge, and the layer was put at the interface by hand. The potentials have no explicit long-range electrostatics. PET-MAD's energies favour large dipoles more than r²SCAN's do, so it probably exaggerates differences between layers. The slab's free faces can set its gap. The melt's height is fixed by an assumed volume for each oxide, which the added thickness mostly repeats.", "note": "This is one small glass. Its step scatters from glass to glass by 0.6 to 1.2 V, depending on the layer, so only the mean of many is a prediction. A state's shares are as the DFT code divides it among the atoms, and another division would give other shares.", "zero_of_the_shifts": "The blank only adds HfO₂ to HfO₂, which should shift nothing, yet its vacuum step lies 0.26 ± 0.05 V from that of the stack with no layer, for an unknown cause. So the zero of these shifts is unsure by about that much, and those from the blank were mostly more negative than the measured ones. This layer's mean shift is negative from the blank and positive from the stack with no layer, so the calculation doesn't show which way it moves a threshold.", "threshold_shift_of_all_cells_V": {"mean": -0.075, "standard_error": 0.071, "cells": 124, "mean_from_the_stack_with_no_layer": 0.193}, "r2SCAN": {"vacuum_step_hafnia_less_silica_eV": -1.834, "slab_gap_eV": 3.932, "highest_filled_state_shares": {"O": 0.96, "Si": 0.0, "Hf": 0.01, "Ta": 0.02, "Sc": 0.01}, "lowest_empty_state_shares": {"O": 0.34, "Si": 0.0, "Hf": 0.11, "Ta": 0.54, "Sc": 0.01}, "threshold_shift_V": 1.086, "largest_force_left_eV_per_angstrom": 0.058, "dopants": {"Sc": {"effective_coordination_number": 4.85, "oxygen_bond_angstrom": 2.054, "share_of_its_oxygens_on_Si": 0.1, "share_of_its_oxygens_on_Hf": 0.7}, "Ta": {"effective_coordination_number": 4.85, "oxygen_bond_angstrom": 1.931, "share_of_its_oxygens_on_Si": 0.24, "share_of_its_oxygens_on_Hf": 0.56}}, "Si_O_Si_bridges": 44, "oxygens_on_one_Si": 8, "O_O_bonds": 0}, "structure_from_the_learned_potentials": {"cell_angstrom": [10.5, 10.5, 29.0], "elements": "O Si Si O Si Si O O O O O O O O Si Si O Si O O Si O Si O O O O O O O O O Si Si Si Si O Si O O O O O O O O O Si Si Si O O Si O Si Si Si O O Si O Si O O O O O O O O Si O O O O Hf O Hf Hf O O Hf O O Hf O O O O O O O O O Hf O O O O Hf Hf O Hf Hf Hf O O Hf O Hf O O Hf Hf Hf O Hf O Hf Hf O Hf O O O O O O O O O O O O Hf O O Hf O O Hf Hf O O O O O Ta O O O Sc O O O O Ta Sc O O Ta O Ta Ta O O O Ta O O", "tags": "00111101010010011110101010000111100000111001111110000100010111100000100121211221211121122222111212121221122221222221121211111112212111122221121211111111111111111111111111", "positions_angstrom": [[3.792, 8.636, 7.463], [7.759, 6.128, 5.73], [8.603, 1.002, 8.455], [4.521, 9.43, 12.327], [10.245, 8.852, 8.557], [1.789, 9.69, 10.706], [2.529, 9.743, 5.534], [4.03, 5.444, 9.672], [0.84, 8.974, 7.337], [9.64, 7.368, 8.753], [9.82, 1.981, 7.866], [0.315, 0.647, 5.846], [0.443, 9.259, 9.939], [5.934, 2.507, 5.44], [5.158, 8.145, 8.204], [5.771, 10.413, 11.981], [3.305, 1.999, 12.646], [3.217, 0.967, 8.879], [3.859, 0.765, 14.965], [5.305, 6.587, 7.822], [7.751, 8.932, 13.629], [7.894, 6.068, 7.341], [4.946, 6.537, 10.495], [7.062, 10.428, 5.394], [6.294, 3.265, 9.747], [6.581, 5.103, 5.282], [7.075, 1.338, 7.592], [5.059, 8.904, 5.156], [7.426, 7.683, 5.321], [5.057, 8.051, 9.813], [2.225, 8.447, 11.633], [5.554, 0.624, 10.517], [7.234, 4.487, 10.389], [0.003, 4.905, 5.869], [1.467, 10.311, 6.619], [2.9, 5.617, 5.663], [6.392, 8.9, 7.462], [5.436, 4.038, 5.747], [1.214, 3.194, 11.604], [4.322, 6.812, 11.954], [7.152, 9.609, 12.259], [0.161, 3.307, 5.716], [8.515, 2.015, 5.543], [6.415, 5.902, 10.454], [8.986, 9.881, 14.24], [7.792, 1.296, 9.786], [2.881, 2.122, 9.972], [4.442, 1.77, 13.769], [6.117, 1.647, 9.331], [7.073, 1.446, 5.973], [10.377, 5.223, 7.468], [4.625, 1.343, 8.171], [3.629, 8.592, 5.827], [8.576, 4.874, 9.495], [6.535, 8.962, 5.823], [9.963, 1.967, 6.245], [4.356, 5.309, 8.087], [1.458, 0.532, 11.548], [9.2, 5.596, 5.148], [2.229, 1.963, 11.452], [3.004, 10.059, 9.69], [3.561, 8.154, 12.491], [9.072, 9.97, 8.256], [1.372, 5.433, 5.195], [4.016, 4.548, 5.076], [2.956, 5.472, 7.288], [5.168, 4.098, 7.362], [2.117, 0.875, 7.692], [1.584, 2.274, 15.572], [3.246, 7.139, 5.255], [9.157, 5.873, 8.321], [5.722, 1.065, 13.1], [4.307, 7.59, 23.924], [2.618, 4.573, 18.19], [0.81, 10.404, 23.879], [5.737, 0.389, 19.8], [4.204, 9.427, 20.278], [0.809, 3.784, 22.389], [4.31, 9.036, 22.402], [8.868, 2.911, 18.713], [6.061, 5.199, 21.908], [2.352, 5.578, 19.861], [3.016, 10.165, 17.965], [4.524, 8.208, 16.408], [4.308, 3.783, 22.391], [6.726, 8.708, 14.834], [1.77, 4.561, 14.156], [6.061, 10.449, 21.918], [0.808, 5.15, 23.864], [7.807, 10.403, 23.879], [7.811, 5.151, 23.864], [2.559, 5.198, 21.908], [8.316, 8.46, 20.187], [7.541, 4.304, 11.978], [2.316, 0.323, 19.758], [7.806, 2.346, 23.92], [9.92, 8.033, 15.892], [7.806, 7.59, 23.923], [7.703, 5.324, 20.035], [6.058, 6.446, 23.494], [5.732, 4.11, 15.806], [4.307, 2.344, 23.922], [0.809, 9.038, 22.405], [0.321, 2.956, 18.712], [7.795, 1.609, 17.732], [2.56, 2.669, 22.107], [9.559, 7.923, 22.113], [7.809, 9.037, 22.403], [9.558, 10.45, 21.923], [5.789, 5.636, 19.527], [6.058, 7.923, 22.111], [2.558, 10.45, 21.92], [9.558, 6.444, 23.494], [9.557, 1.202, 23.503], [2.558, 6.445, 23.494], [0.925, 9.278, 20.368], [9.158, 6.604, 20.069], [0.809, 2.346, 23.919], [9.61, 10.042, 19.726], [6.058, 1.198, 23.501], [0.302, 3.973, 16.965], [2.172, 4.157, 16.109], [5.541, 4.491, 17.922], [5.899, 1.94, 18.451], [0.921, 4.01, 20.278], [4.969, 3.181, 14.279], [2.191, 1.945, 18.208], [9.558, 2.671, 22.109], [4.313, 10.402, 23.876], [3.933, 5.5, 15.768], [4.31, 5.149, 23.865], [3.983, 6.761, 19.813], [0.697, 6.661, 19.494], [4.002, 1.491, 20.046], [4.183, 8.361, 18.511], [9.56, 5.198, 21.907], [6.057, 2.67, 22.108], [7.807, 3.785, 22.39], [2.559, 7.924, 22.112], [4.284, 4.212, 20.254], [4.112, 3.008, 18.594], [2.559, 1.2, 23.502], [7.82, 0.573, 19.604], [0.809, 7.59, 23.923], [9.689, 1.35, 16.682], [3.071, 7.844, 14.012], [6.755, 5.36, 14.624], [2.57, 0.928, 16.345], [2.396, 7.666, 17.656], [1.35, 6.275, 16.088], [1.226, 10.199, 15.81], [6.616, 8.578, 16.78], [9.97, 2.602, 13.798], [10.379, 9.227, 17.986], [5.701, 9.77, 18.186], [7.399, 2.931, 16.175], [0.364, 4.05, 13.056], [9.456, 3.145, 15.629], [8.041, 10.066, 16.948], [3.886, 2.909, 16.57], [0.318, 7.355, 17.431], [6.0, 7.231, 18.327], [9.766, 9.967, 15.966], [3.121, 7.151, 15.759], [9.218, 6.598, 18.049], [9.367, 4.922, 14.637], [8.248, 7.442, 13.151], [8.177, 5.57, 13.339], [9.877, 5.401, 12.245], [0.384, 1.147, 19.694]]}, "structure_after_r2SCAN": {"cell_angstrom": [10.5, 10.5, 29.0], "elements": "O Si Si O Si Si O O O O O O O O Si Si O Si O O Si O Si O O O O O O O O O Si Si Si Si O Si O O O O O O O O O Si Si Si O O Si O Si Si Si O O Si O Si O O O O O O O O Si O O O O Hf O Hf Hf O O Hf O O Hf O O O O O O O O O Hf O O O O Hf Hf O Hf Hf Hf O O Hf O Hf O O Hf Hf Hf O Hf O Hf Hf O Hf O O O O O O O O O O O O Hf O O Hf O O Hf Hf O O O O O Ta O O O Sc O O O O Ta Sc O O Ta O Ta Ta O O O Ta O O", "tags": "00111101010010011110101010000111100000111001111110000100010111100000100121211221211121122222111212121221122221222221121211111112212111122221121211111111111111111111111111", "positions_angstrom": [[3.792, 8.636, 7.463], [7.759, 6.128, 5.73], [8.611, 1.004, 8.459], [4.561, 9.517, 12.268], [10.238, 8.861, 8.55], [1.771, 9.764, 10.684], [2.529, 9.743, 5.534], [4.038, 5.455, 9.676], [0.84, 8.974, 7.337], [9.642, 7.374, 8.751], [9.82, 1.981, 7.866], [0.315, 0.647, 5.846], [0.423, 9.329, 9.923], [5.934, 2.507, 5.44], [5.158, 8.145, 8.204], [5.803, 10.504, 11.922], [3.332, 2.12, 12.556], [3.22, 0.991, 8.863], [3.922, 0.962, 14.879], [5.305, 6.587, 7.822], [7.822, 9.093, 13.542], [7.894, 6.068, 7.341], [4.945, 6.554, 10.499], [7.062, 10.428, 5.394], [6.29, 3.293, 9.725], [6.581, 5.103, 5.282], [7.075, 1.338, 7.592], [5.059, 8.904, 5.156], [7.426, 7.683, 5.321], [5.067, 8.059, 9.81], [2.222, 8.517, 11.598], [5.557, 0.657, 10.451], [7.235, 4.495, 10.385], [0.003, 4.905, 5.869], [1.467, 10.311, 6.619], [2.9, 5.617, 5.663], [6.392, 8.9, 7.462], [5.436, 4.038, 5.747], [1.233, 3.306, 11.504], [4.305, 6.876, 11.946], [7.196, 9.731, 12.175], [0.161, 3.307, 5.716], [8.515, 2.015, 5.543], [6.415, 5.916, 10.494], [9.036, 10.08, 14.127], [7.808, 1.339, 9.777], [2.88, 2.182, 9.908], [4.493, 1.928, 13.655], [6.125, 1.677, 9.283], [7.073, 1.446, 5.973], [10.377, 5.223, 7.468], [4.625, 1.343, 8.171], [3.629, 8.592, 5.827], [8.566, 4.879, 9.482], [6.535, 8.962, 5.823], [9.963, 1.967, 6.245], [4.356, 5.309, 8.087], [1.46, 0.624, 11.514], [9.2, 5.596, 5.148], [2.233, 2.054, 11.387], [3.007, 10.098, 9.69], [3.583, 8.26, 12.422], [9.058, 9.97, 8.232], [1.372, 5.433, 5.195], [4.016, 4.548, 5.076], [2.956, 5.472, 7.288], [5.168, 4.098, 7.362], [2.117, 0.875, 7.692], [1.621, 2.506, 15.433], [3.246, 7.139, 5.255], [9.157, 5.873, 8.321], [5.764, 1.183, 13.015], [4.313, 7.906, 23.78], [2.634, 4.827, 18.039], [0.816, 10.721, 23.735], [5.748, 0.675, 19.658], [4.223, 9.717, 20.148], [0.815, 4.101, 22.245], [4.316, 9.352, 22.258], [8.886, 3.17, 18.53], [6.067, 5.516, 21.764], [2.376, 5.849, 19.699], [3.049, 10.417, 17.847], [4.582, 8.4, 16.336], [4.314, 4.1, 22.248], [6.807, 8.883, 14.758], [1.777, 4.785, 14.002], [6.067, 10.766, 21.774], [0.814, 5.466, 23.72], [7.813, 10.72, 23.735], [7.817, 5.467, 23.72], [2.565, 5.514, 21.764], [8.34, 8.736, 20.036], [7.588, 4.328, 11.965], [2.326, 0.604, 19.617], [7.812, 2.662, 23.776], [9.986, 8.263, 15.759], [7.812, 7.907, 23.779], [7.726, 5.571, 19.913], [6.064, 6.762, 23.35], [5.752, 4.32, 15.655], [4.313, 2.66, 23.778], [0.815, 9.354, 22.261], [0.331, 3.219, 18.566], [7.8, 1.851, 17.579], [2.566, 2.986, 21.963], [9.565, 8.24, 21.969], [7.815, 9.353, 22.259], [9.564, 10.766, 21.779], [5.811, 5.886, 19.394], [6.064, 8.239, 21.967], [2.564, 10.767, 21.776], [9.564, 6.761, 23.35], [9.563, 1.519, 23.359], [2.564, 6.762, 23.35], [0.932, 9.569, 20.23], [9.168, 6.874, 19.93], [0.815, 2.662, 23.775], [9.62, 10.318, 19.562], [6.064, 1.515, 23.357], [0.325, 4.212, 16.806], [2.188, 4.39, 15.944], [5.558, 4.755, 17.78], [5.914, 2.205, 18.306], [0.93, 4.292, 20.127], [5.02, 3.353, 14.135], [2.202, 2.199, 18.068], [9.564, 2.987, 21.965], [4.319, 10.718, 23.732], [3.964, 5.709, 15.619], [4.316, 5.466, 23.721], [4.012, 7.026, 19.688], [0.704, 6.924, 19.376], [4.008, 1.777, 19.908], [4.218, 8.623, 18.401], [9.566, 5.514, 21.763], [6.063, 2.987, 21.964], [7.813, 4.102, 22.246], [2.565, 8.24, 21.968], [4.285, 4.49, 20.114], [4.131, 3.277, 18.453], [2.565, 1.517, 23.358], [7.829, 0.85, 19.472], [0.815, 7.907, 23.779], [9.72, 1.589, 16.555], [3.104, 8.064, 13.96], [6.765, 5.572, 14.482], [2.611, 1.172, 16.222], [2.422, 7.898, 17.57], [1.393, 6.499, 15.982], [1.265, 10.444, 15.688], [6.672, 8.805, 16.702], [9.994, 2.811, 13.676], [10.429, 9.474, 17.849], [5.736, 10.034, 18.061], [7.413, 3.155, 16.027], [0.384, 4.238, 12.902], [9.472, 3.362, 15.491], [8.095, 10.292, 16.849], [3.908, 3.14, 16.432], [0.349, 7.595, 17.311], [6.069, 7.498, 18.26], [9.819, 10.198, 15.848], [3.16, 7.362, 15.681], [9.223, 6.87, 17.921], [9.407, 5.149, 14.496], [8.324, 7.612, 13.062], [8.202, 5.737, 13.208], [9.879, 5.559, 12.062], [0.387, 1.42, 19.547]]}, "run_times": ["melt and quench of 2 cells with the learned potential PET-MAD, 64 runs (170 atoms): 2,195 to 5,505 s each on 4 vCPUs (AMD EPYC, Intel Xeon).", "r²SCAN relaxation, 126 runs (170 atoms): 146 to 971 s each on 16 vCPUs (AMD EPYC, Intel Xeon).", "HSE06 single point, 4 runs (170 atoms): 446 to 531 s each on 16 vCPUs (AMD EPYC)."]}